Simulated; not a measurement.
{"formula": "SrSnSe2", "space_group": "P4/mmm", "property": "orbital make-up of the electronic states", "method": {"name": "r²SCAN+rVV10, with Löwdin's projections of the states", "program": "our DFT code", "known_error": "In our tests on 61 crystals, our DFT code and VASP agreed within 0.05 eV on a centre and 1 point on a share nine times in ten, but another choice of orbitals often changes a share by 10 to 60% of itself, and typically moves a centre by 0.1 eV, or by 0.3 for an early metal's d and 0.7 for a metal's p."}, "notes": ["Our DFT code projects the states on free atoms' orbitals, made orthogonal by Löwdin's method, and our own script averages over energy, so counts and shares are approximate.", "A shell's centre is the mean energy of the middle 80% of its filled states, over all its element's atoms, and its marks are the means around their 10% and 90% points. Its count includes its share of the bonds, so a formally empty shell has one too.", "Energies are from the valence-band top, and states are counted down to −17 eV. A shell may have gaps between its marks, so its centre is a mean and needn't be a level. Weight in a distant band can pull a mark far out, and the centre too.", "The shares of the highest filled and the lowest empty state are means over any states that are degenerate with them. Those within 0.3 eV can differ, since a flatter band nearby can outweigh that state.", "The rest of the states lies in shells that aren't named, such as most elements' outer s, or in no orbital, as between the atoms. Most metals' empty p shells aren't projected on, so their neighbours' counts and shares take in part of that weight.", "The empty d shell of Sr is projected on for the shares, and not for the counts.", "The d shell of Sr is wide enough to take in part of the neighbours' states, so its weight in the filled states can be too high.", "These states are calculated without spin–orbit coupling, which would split Se 4p and Sn 5p, and could mix or swap the make-up of the band edges.", "The remaining notes are on the crystal's structure and ground state.", "With spin–orbit coupling a gap in r²SCAN+rVV10 is usually too narrow, so it needn't be nearer the real one than the gap without."], "caution": "Some of these results are doubtful; see the notes after them.", "values": {"filled_shells": {"Sn 5s": {"electrons_per_atom": 1.9, "centre_eV": -6.47, "lower_mark_eV": -8.9, "upper_mark_eV": -1.4}, "Sn 5p": {"electrons_per_atom": 1.8, "centre_eV": null, "lower_mark_eV": null, "upper_mark_eV": -1.8}, "Se 4p": {"electrons_per_atom": 5.0, "centre_eV": -3.03, "lower_mark_eV": -4.9, "upper_mark_eV": -1.8}}, "shares_within_0.3_eV_of_the_valence_band_top_percent": {"Sn 5s": 30, "Se 4p": 29, "Sn 5p": 27, "Sr 4d": 8, "the rest": 6}, "shares_within_0.3_eV_of_the_conduction_band_bottom_percent": {"Sn 5p": 71, "Se 4p": 8, "Sn 5s": 4, "Sr 4d": 1, "the rest": 15}, "shares_of_the_highest_filled_state_percent": {"Sn 5s": 44, "Se 4p": 43, "Sr 4d": 12}, "shares_of_the_lowest_empty_state_percent": {"Sn 5p": 81, "the rest": 19}}, "structure": {"cell": {"a": 4.33, "c": 6.123}, "sites": [["Sr", "1a", 0, 0, 0], ["Sn", "1d", 0.5, 0.5, 0.5], ["Se", "1b", 0, 0, 0.5], ["Se", "1c", 0.5, 0.5, 0]], "relaxed_in": "r²SCAN+rVV10", "starting_structure": "a calculated one, made by putting other elements into a structure from the Materials Project or the Crystallography Open Database and relaxing it with the learned potential PET-OMat"}, "ground_state": {"method": "r²SCAN+rVV10", "program": "our DFT code", "energy_above_hull_meV_per_atom": 29, "magnetic_order": "none"}, "notes_on_the_results": {"notes": ["Part of Sn 5p lies far down, among the s bands, which pull its lower mark down to −11.5 eV, and can pull its centre too, which comes out at −4.27 eV, so neither is given as a value.", "At the valence-band top the band is so light that few k-points lie near it, so the shares within 0.3 eV of it may be off by 10 points.", "The remaining notes are on the crystal's structure and ground state.", "Another structure of this formula, one from Alexandria in space group Cm, lies 11 meV per atom below the crystal.", "In r²SCAN+rVV10, a gap as narrow as this crystal's is often half the real one, or less."]}, "run_times": {"this_property": ["Our DFT code, r²SCAN+rVV10 single point with density of states, 2 runs (4 atoms, 245 k-points, 1,521-point k-mesh for the density of states): 15 to 16 s each on 4 vCPUs (AMD EPYC).", "Of these, the runs added for the analysis of the shells (methods run: r²SCAN+rVV10) used 64 vCPU-seconds.", "Of these, the runs added for the analysis of the band edges (methods run: r²SCAN+rVV10) used 60 vCPU-seconds.", "A calculation may also rest on runs that weren't added for it."]}}